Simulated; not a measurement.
{"material": "amorphous Nd₂O₃ on monolayer MoTe₂", "family": "amorphous insulators on monolayer channels", "design": {"channel": "MoTe2", "host": "Nd", "guest": null, "share": 0.5, "nitrogen": 0}, "what": "one periodic stack of partly crystallised Nd₂O₃ and monolayer MoTe₂, with two interfaces", "formula": "Mo12Nd50H8O79Te24", "method": "A stack is periodic, with one perfect trigonal prismatic sheet of 12 formula units between the two faces of a film of the insulator. The film was melted and quenched alone by the learned potential PET-MAD, with every mass set to 25 u, and four hydrogens on each face, which extra anions balance (two H₂O in an oxide). Restraints kept it within 21 Å, the anions apart, and each hydrogen on an anion near its face. That potential, with D3's dispersion, laid the sheet on the film and set the stack's height. Then r²SCAN+rVV10 relaxed its atoms for up to about eight steps at Γ, and r²SCAN at one other k-point lined up the sheet and the film's middle by the potentials at their atoms. The insulator's edges are medians over 6 cells of the glass alone, which PET-MAD quenched and r²SCAN relaxed. They are from PBE0 with 1/ε∞ of exact exchange, in one snapshot of PET-MAD's zero-point and 300 K vibrations. The sheet is cut from the 2H crystal, as r²SCAN+rVV10 relaxes that. Its edges are the free sheet's in HSE06, each moved as spin–orbit coupling moves r²SCAN's. The code is our DFT code, but for the crystal, the spin–orbit shifts and the glass's ε∞, which are VASP's.", "check_against_measurements": {"summary": "This method failed its check, against 20 barriers for holes by photoemission on MoS₂ and WS₂ of one or more layers. A change of insulator was 1.31 eV off (root mean square), where 0.5 was allowed and predicting no change gives 1.28. The values were 1.0 eV off, and the worst, one each of TiO₂ and ZnO, 2.5 eV. Three changes of channel on silica were 0.95 eV off, against 0.57. Six conduction edges by internal photoemission were from 0.4 eV too low to 1.4 eV too high. These figures are from before hydrogen was tethered to the anions in the melt. The channel's gap, which the barrier for electrons subtracts, is unchecked, as are the density, the permittivity and the bonds.", "properties": {}}, "known_limit": "Where our DFT code holds a lanthanide's 4f shell in the core, it uses pslibrary's PAW files with an added f projector. That projector was set by agreement with VASP, so a repeat in VASP isn't wholly independent.", "caveats": ["The barriers rest on the dipoles of the film's faces, which the potential and the assumed amount of hydrogen set, and the standard errors leave that out. The potential feels no long-range field, and nothing keeps a film unpolarised. So a stack's barriers are for the film's middle, between faces whose own can differ by 2 eV. An insulator that is grown on a sheet may meet it quite differently, and its screening of the sheet's gap isn't included.", "A stack has a gap if r²SCAN gives it over 0.3 eV at its one k-point. The others are averaged in, and the mean is unsound if they are the majority.", "The learned potential treated Nd as La. DFT has Nd with its 4f shell in the core, so the edges leave out any 4f levels.", "By our own rule, a cell is partly crystallised if its cations' strongest Bragg peak is over half a perfect crystal's. Glassy ones have 0.15 to 0.4 of it, and some lie between.", "The hybrid's gaps of these glasses can miss those of real films by about 2 eV either way. Silica's is 9.9 eV against a measured 8.9 (Afanas'ev and Stesmans, 2000).", "The quick quench leaves defects in some films, such as molecules of water, or silicon with under four anions."], "this_stack": {"electron_barrier_ev": 2.491, "hole_barrier_ev": 1.088, "r2scan_gap_at_one_k_point_ev": 1.336}, "mean_of_all_stacks": {"electron_barrier_ev": 2.948, "hole_barrier_ev": 0.632, "percent_with_a_gap": 93.75}, "partly_crystallised": true, "strongest_bragg_peak_of_the_cations": 0.647, "closest_pair_across_without_hydrogen": {"atoms": "Te–O", "angstrom": 2.9}, "hydrogens_on_no_anion": 0, "quench_ps": 15.6, "structure_from_learned_potential": {"lattice_angstrom": [[12.271, 0.0, 0.0], [-6.135, 10.627, 0.0], [0.0, 0.0, 25.823]], "sites_fractional": [["Mo", 0.1999, 0.676, 0.0609], ["Te", 0.8662, 0.3413, 0.9894], ["Te", 0.8644, 0.3416, 0.1306], ["Mo", 0.3628, 0.0052, 0.0604], ["Te", 0.0311, 0.6721, 0.9912], ["Te", 0.0295, 0.6736, 0.1287], ["Mo", 0.197, 0.1747, 0.0591], ["Te", 0.8659, 0.8418, 0.9883], ["Te", 0.8666, 0.8414, 0.1261], ["Mo", 0.3622, 0.508, 0.0612], ["Te", 0.0312, 0.1767, 0.9899], ["Te", 0.0306, 0.174, 0.1292], ["Mo", 0.5294, 0.8425, 0.0604], ["Te", 0.1968, 0.5079, 0.9912], ["Te", 0.1971, 0.5088, 0.131], ["Mo", 0.5296, 0.3448, 0.0585], ["Te", 0.199, 0.0081, 0.9899], ["Te", 0.1951, 0.007, 0.1282], ["Mo", 0.6986, 0.6742, 0.0578], ["Te", 0.3617, 0.3446, 0.9906], ["Te", 0.3633, 0.3399, 0.1292], ["Mo", 0.8648, 0.0086, 0.0583], ["Te", 0.5281, 0.6739, 0.992], ["Te", 0.5337, 0.6754, 0.1286], ["Mo", 0.7043, 0.1754, 0.0595], ["Te", 0.3637, 0.8405, 0.9897], ["Te", 0.3646, 0.8423, 0.1316], ["Mo", 0.8617, 0.5049, 0.0597], ["Te", 0.5335, 0.1749, 0.9932], ["Te", 0.5366, 0.1791, 0.1263], ["Mo", 0.0323, 0.841, 0.0584], ["Te", 0.6991, 0.5081, 0.9891], ["Te", 0.6945, 0.5073, 0.1279], ["Mo", 0.0309, 0.3426, 0.0607], ["Te", 0.6963, 0.0059, 0.9892], ["Te", 0.6989, 0.0074, 0.1288], ["O", 0.6385, 0.2464, 0.609], ["O", 0.8366, 0.3626, 0.5031], ["Nd", 0.9473, 0.5782, 0.7532], ["O", 0.5278, 0.3672, 0.2446], ["O", 0.294, 0.2538, 0.4263], ["O", 0.9368, 0.2478, 0.6241], ["O", 0.8316, 0.3631, 0.3022], ["Nd", 0.3138, 0.2468, 0.7458], ["Nd", 0.8483, 0.7079, 0.6397], ["O", 0.6181, 0.5864, 0.6489], ["Nd", 0.5141, 0.3819, 0.3912], ["O", 0.1899, 0.026, 0.484], ["O", 0.3737, 0.7379, 0.6908], ["O", 0.6257, 0.9282, 0.6171], ["Nd", 0.6536, 0.608, 0.5253], ["O", 0.5269, 0.3417, 0.7132], ["Nd", 0.8646, 0.4091, 0.6233], ["Nd", 0.9719, 0.9734, 0.7423], ["O", 0.1775, 0.3415, 0.2578], ["O", 0.9636, 0.653, 0.8414], ["O", 0.6132, 0.5831, 0.4346], ["Nd", 0.4942, 0.6958, 0.6394], ["O", 0.8224, 0.6079, 0.2316], ["O", 0.4086, 0.7382, 0.3436], ["Nd", 0.1911, 0.3618, 0.6468], ["O", 0.7556, 0.8099, 0.246], ["O", 0.275, 0.9029, 0.6589], ["O", 0.9582, 0.7842, 0.3242], ["Nd", 0.5979, 0.8696, 0.2901], ["Nd", 0.2817, 0.5784, 0.7569], ["Nd", 0.6407, 0.9572, 0.7557], ["Nd", 0.9406, 0.9492, 0.2979], ["O", 0.171, 0.0438, 0.3018], ["Nd", 0.172, 0.3548, 0.4092], ["Nd", 0.5113, 0.6967, 0.411], ["Nd", 0.8302, 0.0405, 0.4133], ["O", 0.9654, 0.9281, 0.6564], ["O", 0.6965, 0.496, 0.8011], ["O", 0.5992, 0.9096, 0.4311], ["Nd", 0.8237, 0.7039, 0.3958], ["Nd", 0.5371, 0.4062, 0.867], ["Nd", 0.2767, 0.5941, 0.5211], ["Nd", 0.9675, 0.6048, 0.5119], ["O", 0.1071, 0.4544, 0.3466], ["O", 0.365, 0.0954, 0.5742], ["O", 0.3145, 0.6351, 0.8467], ["Nd", 0.5945, 0.9099, 0.5226], ["Nd", 0.1879, 0.6803, 0.6406], ["O", 0.5126, 0.6953, 0.5089], ["Nd", 0.1821, 0.0219, 0.6318], ["O", 0.6214, 0.2761, 0.4256], ["O", 0.9772, 0.6231, 0.6635], ["Nd", 0.286, 0.9246, 0.2918], ["O", 0.3812, 0.1038, 0.2341], ["O", 0.6245, 0.6246, 0.8772], ["O", 0.9638, 0.267, 0.4368], ["Nd", 0.8514, 0.019, 0.6178], ["Nd", 0.8147, 0.7056, 0.837], ["O", 0.8321, 0.0311, 0.7079], ["O", 0.1687, 0.7038, 0.7652], ["O", 0.7606, 0.1651, 0.7791], ["O", 0.4503, 0.2062, 0.3349], ["O", 0.7299, 0.841, 0.352], ["O", 0.066, 0.5213, 0.5688], ["Nd", 0.4867, 0.0149, 0.6294], ["Nd", 0.5262, 0.0497, 0.3967], ["O", 0.078, 0.1085, 0.5678], ["Nd", 0.9688, 0.2729, 0.5271], ["O", 0.5417, 0.7185, 0.7713], ["O", 0.3059, 0.2474, 0.6449], ["O", 0.8254, 0.379, 0.7111], ["O", 0.7869, 0.5337, 0.578], ["Nd", 0.9385, 0.2644, 0.7305], ["O", 0.3214, 0.5445, 0.6018], ["Nd", 0.4465, 0.0513, 0.8707], ["O", 0.4918, 0.673, 0.2533], ["Nd", 0.2979, 0.5553, 0.2866], ["Nd", 0.5223, 0.3582, 0.6268], ["O", 0.7834, 0.8057, 0.5725], ["Nd", 0.1759, 0.042, 0.3955], ["O", 0.2584, 0.8938, 0.8458], ["Nd", 0.5993, 0.237, 0.2758], ["O", 0.8103, 0.9125, 0.8196], ["O", 0.0336, 0.4437, 0.7984], ["Nd", 0.9693, 0.9162, 0.5157], ["O", 0.6331, 0.2649, 0.8606], ["O", 0.736, 0.1426, 0.3731], ["Nd", 0.8384, 0.3521, 0.4034], ["Nd", 0.16, 0.6904, 0.8596], ["O", 0.1833, 0.0222, 0.7282], ["Nd", 0.6336, 0.256, 0.7612], ["O", 0.423, 0.1358, 0.7926], ["Nd", 0.6181, 0.573, 0.2676], ["O", 0.8215, 0.065, 0.2592], ["O", 0.3656, 0.4794, 0.7045], ["O", 0.5322, 0.9312, 0.8345], ["O", 0.3738, 0.1973, 0.8975], ["Nd", 0.1927, 0.6765, 0.3889], ["Nd", 0.9403, 0.5885, 0.2994], ["Nd", 0.2761, 0.2273, 0.5211], ["O", 0.8526, 0.7, 0.4846], ["O", 0.5082, 0.0091, 0.3008], ["O", 0.1637, 0.7031, 0.2959], ["Nd", 0.977, 0.2767, 0.2912], ["O", 0.0043, 0.1434, 0.3473], ["O", 0.3699, 0.8079, 0.5696], ["O", 0.5105, 0.0413, 0.4942], ["O", 0.7016, 0.5228, 0.3388], ["Nd", 0.2808, 0.9114, 0.518], ["O", 0.5245, 0.0436, 0.7157], ["O", 0.8224, 0.0494, 0.5134], ["O", 0.9565, 0.5817, 0.3992], ["O", 0.8492, 0.7314, 0.7432], ["O", 0.1045, 0.2158, 0.7297], ["Nd", 0.5783, 0.5536, 0.7429], ["O", 0.4054, 0.451, 0.3284], ["Nd", 0.6127, 0.256, 0.5173], ["Nd", 0.5207, 0.7415, 0.8588], ["O", 0.2852, 0.9213, 0.3836], ["O", 0.1792, 0.7059, 0.4788], ["O", 0.0727, 0.8191, 0.5611], ["O", 0.1196, 0.4804, 0.6908], ["Nd", 0.3033, 0.9278, 0.7513], ["O", 0.9602, 0.9374, 0.4225], ["O", 0.42, 0.4129, 0.8044], ["O", 0.2939, 0.5703, 0.4301], ["O", 0.1825, 0.3602, 0.5054], ["Nd", 0.3157, 0.2563, 0.2718], ["O", 0.5046, 0.3746, 0.5312], ["H", 0.7535, 0.8203, 0.2091], ["H", 0.8116, 0.0528, 0.2222], ["H", 0.3779, 0.093, 0.1972], ["H", 0.8606, 0.6894, 0.2154], ["H", 0.0006, 0.3988, 0.8303], ["H", 0.8321, 0.9769, 0.8452], ["H", 0.2858, 0.1672, 0.892], ["H", 0.7153, 0.2877, 0.8736]]}, "structure_after_r2scan": {"lattice_angstrom": [[12.271, 0.0, 0.0], [-6.135, 10.627, 0.0], [0.0, 0.0, 25.823]], "sites_fractional": [["Mo", 0.2084, 0.6539, 0.0593], ["Te", 0.8743, 0.3202, 0.9889], ["Te", 0.8735, 0.3228, 0.1297], ["Mo", 0.37, 0.9851, 0.0584], ["Te", 0.0406, 0.6525, 0.9893], ["Te", 0.0376, 0.6537, 0.127], ["Mo", 0.2082, 0.1544, 0.0582], ["Te", 0.8729, 0.8204, 0.9871], ["Te", 0.8748, 0.819, 0.1264], ["Mo", 0.37, 0.4883, 0.0609], ["Te", 0.0398, 0.1558, 0.99], ["Te", 0.0395, 0.1529, 0.1279], ["Mo", 0.5401, 0.824, 0.06], ["Te", 0.2066, 0.4876, 0.9895], ["Te", 0.2057, 0.4894, 0.131], ["Mo", 0.5388, 0.3241, 0.0574], ["Te", 0.2075, 0.9891, 0.9876], ["Te", 0.2045, 0.9861, 0.1281], ["Mo", 0.7078, 0.6525, 0.0571], ["Te", 0.3716, 0.326, 0.9893], ["Te", 0.3725, 0.3204, 0.1291], ["Mo", 0.8713, 0.985, 0.058], ["Te", 0.5369, 0.655, 0.9906], ["Te", 0.543, 0.6554, 0.1285], ["Mo", 0.7118, 0.1541, 0.0594], ["Te", 0.3735, 0.8204, 0.989], ["Te", 0.3723, 0.8218, 0.1296], ["Mo", 0.8685, 0.4843, 0.058], ["Te", 0.5424, 0.1538, 0.9909], ["Te", 0.5412, 0.1559, 0.126], ["Mo", 0.0409, 0.8226, 0.0569], ["Te", 0.7051, 0.4867, 0.9868], ["Te", 0.7036, 0.4861, 0.1284], ["Mo", 0.0405, 0.3242, 0.0599], ["Te", 0.7058, 0.9867, 0.9888], ["Te", 0.7087, 0.9873, 0.1295], ["O", 0.627, 0.2507, 0.6068], ["O", 0.8274, 0.3724, 0.5059], ["Nd", 0.9493, 0.5762, 0.743], ["O", 0.5235, 0.3881, 0.2566], ["O", 0.2859, 0.268, 0.4354], ["O", 0.9334, 0.2562, 0.6224], ["O", 0.8358, 0.3688, 0.3116], ["Nd", 0.3078, 0.2645, 0.7358], ["Nd", 0.8396, 0.7117, 0.6392], ["O", 0.6014, 0.5899, 0.6401], ["Nd", 0.4994, 0.3828, 0.4071], ["O", 0.1808, 0.0337, 0.4859], ["O", 0.376, 0.7497, 0.6898], ["O", 0.6202, 0.9352, 0.6166], ["Nd", 0.6526, 0.6161, 0.5289], ["O", 0.5114, 0.341, 0.7039], ["Nd", 0.8562, 0.4205, 0.6181], ["Nd", 0.977, 0.9991, 0.7355], ["O", 0.1785, 0.3494, 0.266], ["O", 0.9579, 0.6494, 0.8303], ["O", 0.6083, 0.5886, 0.4398], ["Nd", 0.4899, 0.7085, 0.6332], ["O", 0.8143, 0.5936, 0.2358], ["O", 0.4088, 0.7514, 0.3503], ["Nd", 0.1789, 0.3716, 0.6398], ["O", 0.78, 0.8135, 0.2479], ["O", 0.2651, 0.9073, 0.655], ["O", 0.9016, 0.7479, 0.3224], ["Nd", 0.5956, 0.8732, 0.3019], ["Nd", 0.272, 0.5818, 0.7478], ["Nd", 0.627, 0.9617, 0.7447], ["Nd", 0.9342, 0.9427, 0.3142], ["O", 0.1575, 0.0342, 0.3084], ["Nd", 0.1737, 0.3695, 0.4175], ["Nd", 0.5125, 0.7024, 0.4175], ["Nd", 0.8423, 0.0628, 0.4227], ["O", 0.9593, 0.9284, 0.6539], ["O", 0.68, 0.4809, 0.7896], ["O", 0.6119, 0.9164, 0.4344], ["Nd", 0.8097, 0.6906, 0.4013], ["Nd", 0.5354, 0.4003, 0.8557], ["Nd", 0.2717, 0.6069, 0.5223], ["Nd", 0.9689, 0.6142, 0.5096], ["O", 0.1165, 0.4739, 0.3505], ["O", 0.3572, 0.0972, 0.5717], ["O", 0.3041, 0.634, 0.8364], ["Nd", 0.5966, 0.9172, 0.5246], ["Nd", 0.1865, 0.6887, 0.6377], ["O", 0.5065, 0.7007, 0.5171], ["Nd", 0.173, 0.0234, 0.6275], ["O", 0.6118, 0.2673, 0.424], ["O", 0.9714, 0.6296, 0.6558], ["Nd", 0.2957, 0.948, 0.304], ["O", 0.3853, 0.1257, 0.2443], ["O", 0.6228, 0.6168, 0.8694], ["O", 0.964, 0.2855, 0.4403], ["Nd", 0.8516, 0.0237, 0.6138], ["Nd", 0.8062, 0.6949, 0.8218], ["O", 0.8249, 0.0374, 0.7041], ["O", 0.1676, 0.7169, 0.7561], ["O", 0.7438, 0.1667, 0.7706], ["O", 0.4127, 0.2103, 0.3477], ["O", 0.6991, 0.8034, 0.3564], ["O", 0.0555, 0.5232, 0.566], ["Nd", 0.4728, 0.0165, 0.6238], ["Nd", 0.5342, 0.0478, 0.4035], ["O", 0.059, 0.0996, 0.5673], ["Nd", 0.9643, 0.2907, 0.5293], ["O", 0.5512, 0.7237, 0.7624], ["O", 0.2952, 0.2621, 0.6264], ["O", 0.818, 0.3824, 0.7042], ["O", 0.7652, 0.5325, 0.579], ["Nd", 0.9236, 0.2668, 0.7221], ["O", 0.3002, 0.5673, 0.6058], ["Nd", 0.4702, 0.0596, 0.8587], ["O", 0.5051, 0.6836, 0.2613], ["Nd", 0.3114, 0.5558, 0.2978], ["Nd", 0.5174, 0.365, 0.6189], ["O", 0.7798, 0.8184, 0.5701], ["Nd", 0.187, 0.0688, 0.3995], ["O", 0.2748, 0.9083, 0.8391], ["Nd", 0.5991, 0.2749, 0.2997], ["O", 0.8666, 0.9143, 0.8162], ["O", 0.0294, 0.4447, 0.7881], ["Nd", 0.9682, 0.9151, 0.5133], ["O", 0.6427, 0.2737, 0.8521], ["O", 0.7473, 0.1489, 0.3789], ["Nd", 0.8302, 0.3579, 0.4076], ["Nd", 0.1622, 0.7049, 0.845], ["O", 0.185, 0.0419, 0.7212], ["Nd", 0.6265, 0.2644, 0.7518], ["O", 0.4248, 0.1491, 0.7902], ["Nd", 0.6397, 0.5962, 0.283], ["O", 0.8323, 0.0602, 0.277], ["O", 0.349, 0.47, 0.7008], ["O", 0.5467, 0.9264, 0.8301], ["O", 0.3989, 0.1931, 0.9019], ["Nd", 0.1987, 0.6872, 0.3915], ["Nd", 0.9437, 0.5915, 0.3057], ["Nd", 0.2647, 0.2297, 0.527], ["O", 0.8472, 0.7025, 0.4882], ["O", 0.5145, 0.027, 0.3121], ["O", 0.1598, 0.7314, 0.3054], ["Nd", 0.9838, 0.2814, 0.3059], ["O", 0.0326, 0.1683, 0.3625], ["O", 0.3637, 0.8187, 0.5684], ["O", 0.5108, 0.0427, 0.499], ["O", 0.6799, 0.4851, 0.3487], ["Nd", 0.2776, 0.9204, 0.5119], ["O", 0.5091, 0.0463, 0.7114], ["O", 0.8198, 0.066, 0.5154], ["O", 0.9505, 0.5882, 0.4042], ["O", 0.8221, 0.7028, 0.7314], ["O", 0.0943, 0.2214, 0.72], ["Nd", 0.5695, 0.5501, 0.7336], ["O", 0.3987, 0.461, 0.3439], ["Nd", 0.6062, 0.2574, 0.5169], ["Nd", 0.511, 0.7266, 0.8463], ["O", 0.2934, 0.9371, 0.3961], ["O", 0.1753, 0.712, 0.4798], ["O", 0.0721, 0.8262, 0.5575], ["O", 0.1054, 0.4895, 0.6876], ["Nd", 0.2988, 0.9457, 0.7449], ["O", 0.9519, 0.9328, 0.415], ["O", 0.4115, 0.4135, 0.7985], ["O", 0.2961, 0.5827, 0.4343], ["O", 0.1782, 0.3719, 0.5149], ["Nd", 0.3137, 0.2639, 0.283], ["O", 0.5, 0.3727, 0.5224], ["H", 0.748, 0.8299, 0.2164], ["H", 0.8276, 0.0485, 0.2399], ["H", 0.4189, 0.1408, 0.2096], ["H", 0.8491, 0.6828, 0.2289], ["H", 0.0041, 0.4114, 0.8226], ["H", 0.8626, 0.9671, 0.8427], ["H", 0.3135, 0.1569, 0.8893], ["H", 0.7305, 0.3005, 0.8566]]}, "definitions": "The barrier for holes is the channel's valence edge less the insulator's, and that for electrons is the insulator's conduction edge less the channel's. By our own rule, the glass's valence edge passes over one filled level for every 20 anions, which in oxides usually puts it 0.2 to 0.7 eV under the highest, and with nitrogen can put it further. Its conduction edge passes over up to as many empty levels that are spread over fewer than ten atoms.", "run_times": ["r²SCAN and HSE06 on the channel in our DFT code, 2 runs (3 to 12 atoms): 17 to 235 s each on 16 vCPUs (AMD EPYC, Intel Xeon).", "melt, quench and vibrations of the glass with PET-MAD, 6 runs (95 atoms): 1,860 to 2,078 s each on 4 vCPUs (AMD EPYC).", "r²SCAN relaxation of the glass in our DFT code, 6 runs (95 atoms): 143 to 691 s each on 16 vCPUs (AMD EPYC, Intel Xeon).", "levels of the glass in our DFT code, once with HSE06 and twice with dielectric-dependent PBE0, 6 runs (95 atoms): 255 to 420 s each on 16 vCPUs (AMD EPYC, Intel Xeon).", "melt and quench of the film with PET-MAD, 16 runs (137 atoms): 1,646 to 2,741 s each on 4 vCPUs (AMD EPYC).", "relaxation of the sheet on the film with PET-MAD and D3, 16 runs (173 atoms): 263 to 683 s each on 4 vCPUs (AMD EPYC, Intel Xeon).", "r²SCAN+rVV10 relaxation of the stack in our DFT code, 16 runs (173 atoms): 135 to 342 s each on 16 vCPUs (AMD EPYC, Intel Xeon)."]}